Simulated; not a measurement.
{"formula": "SrMgIn3", "space_group": "I-4m2", "property": "electron–phonon coupling and superconductivity", "method": {"name": "Harmonic phonons and their coupling to the electrons by linear response in r²SCAN, without spin–orbit coupling, and then the isotropic Eliashberg equations, with an assumed μ* of 0.13, the conventional value (arXiv:cond-mat/9604124), which we take at the phonons' root mean square energy", "program": "dft", "known_error": "In our tests on 39 superconductors it gave 0.3 to 5.5 times the measured transition temperature, and typically 1.3 times, on 20 its λ was typically 1.5 times the value inferred from experiment, and a few metals that hardly superconduct, or don't, got transitions of up to 12 K."}, "notes": ["The mesh of phonons stands for a supercell 12 Å wide. The electrons' smearing of 0.4 eV, with which the phonons were calculated, can hide a weak charge-density wave. For the sums over the Fermi surface, the phonons and their coupling were interpolated onto a much denser mesh.", "A transition temperature of zero means that none was found down to 0.1 K."], "caution": "Some of these results are doubtful; see the notes after them.", "values": {"electron_phonon_coupling_lambda": 0.3, "lambda_by_the_element_that_moves": {"Sr": 0.05, "Mg": 0.04, "In": 0.21}, "three_lowest_branches_share_of_lambda_percent": 47, "most_strongly_coupled_share_of_the_zone_that_gives_half_of_lambda_percent": 32, "superconducting_temperature_K": 0.0, "superconducting_temperature_at_other_mu_star_K": {"0.10": 0, "0.16": 0}, "superconducting_temperature_anisotropic_K": 0.0, "sommerfeld_coefficient_with_phonon_enhancement_mJ_per_K2_per_mol_of_formula_units": 3.5, "states_of_both_spins_at_fermi_level_per_eV_per_atom": 0.23, "plasma_energy_eV": 4.3, "root_mean_square_fermi_speed_1e6_m_per_s": 0.92, "coupling_weighted_logarithmic_mean_phonon_energy_meV": 8.9, "coupling_weighted_root_mean_square_phonon_energy_meV": 12, "lambda_times_mean_square_phonon_energy_meV2": 46, "phonon_energy_below_which_half_of_lambda_lies_meV": 7.2, "highest_phonon_energy_meV": 27}, "structure": {"cell": {"a": 4.697, "c": 12.68}, "sites": [["Sr", "2a", 0, 0, 0], ["Mg", "2c", 0, 0.5, 0.25], ["In", "2d", 0, 0.5, 0.75], ["In", "4e", 0, 0, 0.389]], "relaxed_in": "r²SCAN", "starting_structure": "a calculated one from the Materials Project"}, "ground_state": {"method": "r²SCAN", "program": "dft", "energy_above_hull_meV_per_atom": 0, "magnetic_order": "none"}, "notes_on_the_results": {"notes": ["With an eighth of the points on the mesh for the Fermi surface, λ comes out 2% lower. The full mesh's density of states is within 3% of the converged one. The phonons' own mesh wasn't refined. The phonons were calculated directly at none of the wavevectors that would double the primitive cell, so an instability there could be missed.", "The remaining notes are on the crystal's structure and ground state.", "Learned potentials relaxed some other structures of this formula and put them higher, and DFT didn't calculate them, so one may still be lower."]}, "run_times": {"this_property": ["r²SCAN single point, 2 runs (5 atoms): 5 s (75 k-points) and 14 s (800 k-points) on 4 vCPUs (AMD EPYC).", "r²SCAN relaxation (5 atoms, 256 k-points, 5 steps): 12 s on 4 vCPUs (AMD EPYC).", "r²SCAN DFPT electron–phonon coupling with its ground state, Boltzmann resistivity and Eliashberg equations (5 atoms, 243 k-points, 9-point q-mesh, 4,608-point fine k- and q-mesh): 15 min on 16 vCPUs (AMD EPYC).", "Together these used 3.9 vCPU-hours."]}}